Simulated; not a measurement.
{"formula": "BaHgBr4", "space_group": "I4_1/a", "property": "spin–orbit splittings at the band edges", "method": {"name": "r²SCAN with spin–orbit coupling", "program": "dft", "known_error": "In our tests on 11 semiconductors with no atom heavier than tellurium, r²SCAN's split-off energies were typically 5% under the measured ones (in Carrier and Wei, arXiv:cond-mat/0403409), while its gaps are usually too narrow, and its spin splittings have had only one test against measurement (Sakano et al., arXiv:1205.3005)."}, "notes": ["The bands, and so the gap, were made self-consistent with spin–orbit coupling, with no atom moved.", "The crystal has an inversion, which with time reversal keeps every level twofold, so no band's spins are split.", "The remaining notes are on the crystal's structure and ground state.", "The gap of a halide in r²SCAN+rVV10 is typically 25 to 35% too narrow, by our tests.", "With spin–orbit coupling a gap in r²SCAN+rVV10 is usually too narrow, so it needn't be nearer the real one than the gap without."], "caution": "Some of these results are doubtful; see the notes after them.", "values": {"r²SCAN_gap_without_the_coupling_eV": 2.79, "r²SCAN_gap_with_the_coupling_eV": 2.65, "valence_top_at": "Γ", "conduction_bottom_at": "Γ", "valence_spin_splitting_meV": 0, "valence_spin_splitting_coefficient_α_eV_Å": 0, "conduction_spin_splitting_meV": 0, "conduction_spin_splitting_coefficient_α_eV_Å": 0}, "structure": {"origin_choice": 2, "cell": {"a": 7.253, "c": 15.722}, "sites": [["Ba", "4a", 0, 0.25, 0.125], ["Hg", "4b", 0, 0.25, 0.625], ["Br", "16f", 0.1732, 0.0079, 0.2862]], "relaxed_in": "r²SCAN+rVV10", "starting_structure": "a calculated one from the Alexandria database"}, "ground_state": {"method": "r²SCAN+rVV10", "program": "dft", "energy_above_hull_meV_per_atom": 34, "magnetic_order": "none"}, "notes_on_the_results": {"notes": ["Without the coupling, the valence edge at Γ has three levels within 55 meV. With it, the second pair of levels there lies 15 meV lower than the first, and the third 294 meV lower. The closest fit to one threefold level has a split-off energy of 283 meV. That doesn't count as a value, since without the coupling another level lies only 130 meV beyond them, and may be among those pairs.", "Without the coupling, the conduction edge isn't a threefold level that lies clear of the other bands, so it gets no split-off energy."]}, "run_times": {"this_property": ["r²SCAN single point, 2 runs (12 atoms): 16 s (32 k-points) and 23 s (5×5×5 k-mesh) on 4 vCPUs (Intel Xeon).", "r²SCAN single point with band energies, 2 runs (12 atoms, 32 k-points): 11 s (bands at 3 k-points) and 19 s (bands at 24 k-points) on 4 vCPUs (Intel Xeon).", "r²SCAN+SOC single point with band energies (12 atoms, 32 k-points, with a search for the band edges over many further k-points): 29 s on 16 vCPUs (Intel Xeon).", "Together these used 12 vCPU-minutes."]}}